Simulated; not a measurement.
{"material": "amorphous SiO₂/largely crystalline HfO₂ with an oxide layer of 50% Ge and 50% Rb, at 3.6×10¹⁴ cations/cm²", "family": "thinner and thicker dipole layers between amorphous silica and largely crystalline hafnia", "design": {"dopant": "Rb", "codopant": "Ge", "share": 50, "cations": 4}, "added_cations_1e14_per_cm2": {"Ge": 1.81, "Rb": 1.81}, "method": "Learned potentials made this structure. NEP89 quenched the two films, and PET-MAD relaxed them, and then, with every mass set to 25 u, melted the middle of the stack at 5000 K, held it at 3200 K for 4.5 ps, cooled it to 1400 K in 9 ps and then to 100 K, and relaxed it. r²SCAN at 500 eV (PAW, Γ point, dipole correction) then relaxed it for up to 12 steps, towards 0.12 eV/Å. Atoms tagged 0 stayed where the potentials put them, and those tagged 2 moved as one body. The undoped stacks' and crystalline oxides' values were calculated beforehand in the DFT code, with the same PAW files. A threshold shift is the vacuum step of a blank, which is the same stack with a layer of HfO₂, less this stack's. The blank's layer has as many cations as this one. What HSE06 adds to the blank is taken from a blank with eight. No cell was tested for whether bonds still join the silica to the hafnia.", "check_against_measurements": "At this dose the method failed its check. With La, Al and Y, mean shifts from the blank were 0.165 V off, where predicting no shift gives 0.166, though the three came out in the measured order. From the stack with no layer, which wasn't the check's zero, they were 0.05 V off. The measured values were interpolated or scaled from other doses, and the other elements and quantities are unchecked at this one. No measured shift was compared for Ge. No measured shift was compared for Rb.", "limits": "There is no silicon channel, gate metal or fixed charge, and the layer was put at the interface by hand. The potentials have no explicit long-range electrostatics. PET-MAD's energies favour large dipoles more than r²SCAN's do, so it probably exaggerates differences between layers. The slab's free faces can set its gap. The melt's height is fixed by an assumed volume for each oxide, which the added thickness mostly repeats.", "note": "This is one small glass. Its step scatters from glass to glass by 0.6 to 1.2 V, depending on the layer, so only the mean of many is a prediction. A state's shares are as the DFT code divides it among the atoms, and another division would give other shares.", "zero_of_the_shifts": "The blank only adds HfO₂ to HfO₂, which should shift nothing, yet its vacuum step lies 0.21 ± 0.05 V from that of the stack with no layer, for an unknown cause. So the zero of these shifts is unsure by about that much, and those from the blank were mostly more negative than the measured ones.", "threshold_shift_of_all_cells_V": {"mean": -0.811, "standard_error": 0.086, "cells": 125, "mean_from_the_stack_with_no_layer": -0.596}, "r2SCAN": {"vacuum_step_hafnia_less_silica_eV": 0.193, "slab_gap_eV": 2.532, "highest_filled_state_shares": {"O": 0.94, "Si": 0.04, "Hf": 0.01, "Rb": 0.01, "Ge": 0.0}, "lowest_empty_state_shares": {"O": 0.56, "Si": 0.43, "Hf": 0.0, "Rb": 0.0, "Ge": 0.0}, "threshold_shift_V": -2.184, "largest_force_left_eV_per_angstrom": 0.102, "dopants": {"Ge": {"effective_coordination_number": 4.4, "oxygen_bond_angstrom": 1.812, "share_of_its_oxygens_on_Si": 0.11, "share_of_its_oxygens_on_Hf": 0.89}, "Rb": {"effective_coordination_number": 5.2, "oxygen_bond_angstrom": 2.959, "share_of_its_oxygens_on_Si": 0.6, "share_of_its_oxygens_on_Hf": 0.6}}, "Si_O_Si_bridges": 44, "oxygens_on_one_Si": 8, "O_O_bonds": 0}, "structure_from_the_learned_potentials": {"cell_angstrom": [10.5, 10.5, 28.0], "elements": "O O O Si O Si O Si O O O Si Si O Si O Si O O Si O O O Si Si O O O Si Si O Si O Si O Si O Si O Si O O Si O Si O O O O Si O O O O O O O O O O Si O Si O Si O O O O O Si O Hf Hf O Hf O O O O O O Hf O Hf Hf O Hf O Hf O O O O O Hf Hf Hf O O Hf O Hf O O O O Hf Hf O O O Hf O O O Hf O O Hf O O O Hf O O O O O O Hf O Hf O O O Hf O O Hf O O Hf O O O O Rb Ge O Rb Ge O", "tags": "111010011010001111101001000000111001010101100100101101010011110010001110222112122122121111221112111212121121212122121122212221212111212212121221111111111", "positions_angstrom": [[2.282, 5.477, 9.794], [6.277, 1.106, 11.787], [4.61, 0.592, 9.946], [3.048, 6.274, 8.558], [5.488, 5.509, 9.593], [3.704, 4.766, 6.093], [3.866, 1.414, 7.603], [4.993, 1.742, 11.056], [0.192, 9.26, 12.583], [5.513, 8.206, 5.478], [7.976, 7.765, 14.401], [8.765, 9.824, 6.411], [5.03, 0.634, 8.42], [2.208, 0.648, 5.654], [0.551, 0.203, 13.417], [8.658, 7.749, 11.54], [5.618, 7.04, 9.085], [6.804, 5.748, 11.75], [8.379, 1.63, 10.002], [8.962, 6.721, 6.602], [5.485, 6.42, 14.537], [8.94, 5.704, 7.882], [10.147, 10.12, 5.566], [4.051, 6.036, 15.311], [7.987, 1.631, 8.397], [7.657, 6.452, 5.631], [0.04, 3.918, 9.039], [5.44, 9.821, 7.529], [5.764, 9.775, 5.922], [8.961, 4.293, 8.678], [1.827, 0.079, 14.374], [7.042, 7.385, 11.597], [1.812, 0.36, 10.149], [3.611, 1.467, 6.003], [2.461, 5.691, 5.49], [6.335, 7.762, 14.309], [8.666, 0.412, 7.601], [7.899, 1.33, 11.58], [1.766, 6.825, 7.737], [0.886, 10.035, 9.243], [6.324, 6.992, 7.676], [7.942, 4.402, 9.925], [1.962, 1.964, 11.135], [6.371, 1.542, 8.47], [6.106, 6.777, 6.07], [8.491, 10.323, 11.746], [8.414, 3.063, 7.748], [5.112, 5.533, 5.667], [10.2, 9.229, 9.928], [1.471, 6.856, 6.128], [6.439, 7.891, 10.159], [0.936, 1.28, 12.263], [4.819, 0.511, 5.326], [1.345, 3.59, 11.486], [8.879, 8.308, 7.007], [3.53, 1.893, 11.759], [3.632, 4.993, 7.713], [3.628, 3.132, 5.68], [2.842, 6.102, 14.333], [8.349, 2.374, 12.706], [9.516, 9.137, 11.47], [6.174, 8.152, 12.715], [1.202, 9.896, 6.073], [1.726, 8.403, 5.593], [6.475, 4.658, 10.554], [1.096, 9.805, 7.677], [4.09, 7.516, 8.756], [7.354, 10.024, 5.594], [5.606, 3.299, 10.817], [2.218, 2.639, 9.559], [1.456, 4.04, 9.913], [10.402, 6.494, 5.86], [4.292, 9.366, 22.24], [9.549, 9.361, 22.252], [5.439, 0.613, 22.674], [3.245, 9.282, 18.62], [9.876, 3.386, 15.675], [0.512, 2.361, 20.855], [2.138, 9.483, 16.917], [5.764, 5.865, 20.855], [5.435, 4.116, 22.669], [4.458, 7.52, 18.984], [4.288, 5.862, 22.239], [8.295, 2.361, 20.669], [5.925, 0.506, 16.543], [1.63, 0.613, 21.137], [7.122, 4.042, 18.942], [0.532, 7.706, 17.28], [7.292, 0.592, 14.98], [8.217, 5.78, 18.528], [0.515, 9.362, 20.857], [8.29, 5.864, 20.668], [2.514, 0.638, 19.053], [9.723, 6.028, 17.17], [4.384, 4.316, 18.52], [1.625, 7.612, 21.133], [5.941, 3.89, 16.974], [3.206, 2.489, 18.454], [7.182, 7.541, 19.053], [2.999, 0.618, 22.612], [8.28, 2.424, 14.788], [0.192, 7.607, 22.667], [3.228, 5.92, 18.442], [5.434, 7.613, 22.67], [4.095, 6.941, 16.705], [4.99, 2.076, 17.537], [8.253, 0.613, 22.63], [5.859, 7.811, 17.502], [4.289, 2.362, 22.242], [7.72, 9.421, 17.151], [3.038, 5.859, 20.65], [9.619, 3.91, 18.559], [1.626, 4.111, 21.134], [3.044, 9.374, 20.652], [6.778, 3.622, 15.08], [5.77, 9.366, 20.86], [8.501, 2.203, 18.619], [6.734, 5.886, 17.152], [2.995, 4.114, 22.608], [9.547, 2.358, 22.252], [0.51, 5.86, 20.851], [1.875, 7.69, 18.962], [8.249, 7.613, 22.625], [6.88, 4.113, 21.151], [0.192, 4.11, 22.669], [7.47, 2.154, 16.938], [3.042, 2.36, 20.651], [9.732, 0.491, 14.325], [2.996, 7.615, 22.602], [2.13, 2.017, 16.742], [8.58, 9.451, 15.262], [9.682, 0.59, 18.501], [9.544, 5.859, 22.251], [9.68, 8.278, 18.612], [8.249, 4.112, 22.625], [8.299, 9.37, 20.669], [0.401, 4.304, 17.123], [0.196, 0.61, 22.672], [1.682, 5.926, 17.027], [6.884, 0.614, 21.154], [5.045, 9.705, 17.841], [5.769, 2.363, 20.861], [6.879, 7.614, 21.152], [1.825, 4.034, 18.821], [5.941, 8.771, 15.523], [7.218, 0.506, 19.103], [4.34, 4.545, 15.934], [4.442, 3.921, 13.349], [2.53, 0.46, 15.922], [4.229, 0.552, 15.523], [0.339, 6.209, 13.528], [8.591, 9.694, 18.762], [10.284, 8.603, 15.726]]}, "structure_after_r2SCAN": {"cell_angstrom": [10.5, 10.5, 28.0], "elements": "O O O Si O Si O Si O O O Si Si O Si O Si O O Si O O O Si Si O O O Si Si O Si O Si O Si O Si O Si O O Si O Si O O O O Si O O O O O O O O O O Si O Si O Si O O O O O Si O Hf Hf O Hf O O O O O O Hf O Hf Hf O Hf O Hf O O O O O Hf Hf Hf O O Hf O Hf O O O O Hf Hf O O O Hf O O O Hf O O Hf O O O Hf O O O O O O Hf O Hf O O O Hf O O Hf O O Hf O O O O Rb Ge O Rb Ge O", "tags": "111010011010001111101001000000111001010101100100101101010011110010001110222112122122121111221112111212121121212122121122212221212111212212121221111111111", "positions_angstrom": [[2.255, 5.504, 9.801], [6.342, 1.078, 11.758], [4.629, 0.569, 9.948], [3.048, 6.274, 8.558], [5.496, 5.49, 9.585], [3.704, 4.766, 6.093], [3.866, 1.414, 7.603], [5.053, 1.744, 11.04], [0.346, 9.153, 12.47], [5.513, 8.206, 5.478], [8.425, 7.408, 14.235], [8.765, 9.824, 6.411], [5.03, 0.634, 8.42], [2.208, 0.648, 5.654], [0.893, -0.017, 13.398], [8.776, 7.616, 11.414], [5.621, 7.023, 9.097], [6.882, 5.699, 11.713], [8.416, 1.561, 9.988], [8.962, 6.721, 6.602], [6.046, 6.007, 14.544], [8.94, 5.704, 7.882], [10.147, 10.12, 5.566], [4.589, 5.635, 15.259], [7.987, 1.631, 8.397], [7.657, 6.452, 5.631], [0.04, 3.918, 9.039], [5.44, 9.821, 7.529], [5.764, 9.775, 5.922], [8.961, 4.293, 8.678], [2.228, -0.346, 14.248], [7.159, 7.305, 11.556], [1.652, 0.54, 10.08], [3.611, 1.467, 6.003], [2.461, 5.691, 5.49], [6.788, 7.404, 14.283], [8.666, 0.412, 7.601], [7.978, 1.187, 11.563], [1.766, 6.825, 7.737], [0.847, 10.064, 9.222], [6.324, 6.992, 7.676], [7.932, 4.357, 9.902], [2.026, 1.995, 11.146], [6.371, 1.542, 8.47], [6.106, 6.777, 6.07], [8.528, 10.156, 11.67], [8.414, 3.063, 7.748], [5.112, 5.533, 5.667], [10.265, 9.13, 9.883], [1.471, 6.856, 6.128], [6.449, 7.864, 10.179], [1.218, 1.2, 12.392], [4.819, 0.511, 5.326], [1.226, 3.516, 11.451], [8.879, 8.308, 7.007], [3.598, 1.904, 11.742], [3.632, 4.993, 7.713], [3.628, 3.132, 5.68], [3.445, 5.457, 14.214], [8.574, 2.092, 12.725], [9.606, 9.014, 11.426], [6.422, 8.007, 12.798], [1.202, 9.896, 6.073], [1.726, 8.403, 5.593], [6.474, 4.631, 10.555], [1.096, 9.805, 7.677], [4.09, 7.516, 8.756], [7.354, 10.024, 5.594], [5.631, 3.277, 10.81], [2.393, 2.757, 9.595], [1.462, 4.043, 9.904], [10.402, 6.494, 5.86], [4.93, 8.794, 22.144], [10.187, 8.789, 22.156], [6.077, 0.04, 22.578], [3.809, 8.67, 18.517], [10.309, 2.935, 15.604], [1.151, 1.788, 20.76], [2.608, 8.922, 16.828], [6.403, 5.292, 20.759], [6.073, 3.543, 22.573], [5.075, 6.889, 18.883], [4.926, 5.29, 22.144], [8.933, 1.789, 20.573], [6.398, -0.042, 16.463], [2.268, 0.04, 21.042], [7.729, 3.492, 18.862], [1.11, 7.183, 17.155], [7.72, 0.104, 14.902], [8.816, 5.256, 18.451], [1.154, 8.79, 20.761], [8.928, 5.292, 20.572], [3.087, 0.046, 18.934], [10.269, 5.512, 17.078], [4.979, 3.672, 18.634], [2.263, 7.039, 21.038], [6.476, 3.371, 17.094], [3.733, 1.916, 18.389], [7.821, 7.026, 18.966], [3.637, 0.045, 22.517], [8.654, 1.989, 14.799], [0.83, 7.035, 22.571], [3.855, 5.308, 18.223], [6.073, 7.041, 22.575], [4.547, 6.684, 16.566], [5.456, 1.544, 17.371], [8.891, 0.041, 22.535], [6.444, 7.288, 17.456], [4.928, 1.79, 22.146], [8.313, 8.888, 17.08], [3.676, 5.287, 20.555], [10.211, 3.379, 18.488], [2.264, 3.538, 21.039], [3.682, 8.801, 20.556], [7.061, 3.081, 15.142], [6.408, 8.793, 20.764], [9.136, 1.643, 18.532], [7.288, 5.365, 17.125], [3.633, 3.542, 22.512], [10.185, 1.786, 22.156], [1.148, 5.288, 20.756], [2.489, 7.074, 18.831], [8.888, 7.041, 22.529], [7.518, 3.541, 21.055], [0.83, 3.537, 22.574], [8.008, 1.618, 16.906], [3.68, 1.788, 20.555], [10.162, 0.2, 14.425], [3.634, 7.042, 22.507], [2.631, 1.474, 16.62], [9.106, 9.002, 15.212], [10.309, 0.039, 18.389], [10.182, 5.287, 22.155], [10.308, 7.746, 18.512], [8.887, 3.54, 22.529], [8.937, 8.798, 20.574], [0.933, 3.796, 17.015], [0.834, 0.038, 22.576], [2.217, 5.392, 16.86], [7.522, 0.042, 21.059], [5.618, 9.177, 17.844], [6.407, 1.791, 20.765], [7.518, 7.042, 21.056], [2.414, 3.491, 18.661], [6.463, 8.352, 15.546], [7.846, -0.039, 19.016], [4.783, 4.303, 16.254], [4.321, 2.569, 14.226], [2.949, -0.12, 15.844], [4.655, -0.073, 15.46], [0.906, 5.808, 13.464], [9.208, 9.146, 18.683], [10.791, 8.086, 15.61]]}, "run_times": ["melt and quench of 2 cells with the learned potential PET-MAD, 64 runs (153 atoms): 1,929 to 5,661 s each on 4 vCPUs (AMD EPYC, Intel Xeon).", "r²SCAN relaxation, 128 runs (153 atoms): 96 to 841 s each on 16 vCPUs (AMD EPYC, Intel Xeon).", "HSE06 single point, 4 runs (153 atoms): 446 to 728 s each on 16 vCPUs (AMD EPYC, Intel Xeon)."]}